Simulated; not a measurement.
{"formula": "TiRuIrGa", "space_group": "F-43m", "property": "band gap", "method": {"name": "HSE06, without phonons or spin–orbit coupling, but for the values that name the coupling", "program": "dft"}, "notes": ["HSE06's band edges were sought on its k-mesh, at points where the ground state's bands lie at or near their edges, and where its own levels pointed to a narrower gap. So a place that symmetry doesn't fix is usually taken from those bands, and is only rough.", "The change that spin–orbit coupling makes to the gap is from HSE06 made self-consistent with it.", "Coordinates of k are in the reciprocal axes of the conventional cell.", "The remaining notes are on the crystal's structure and ground state.", "The ground state's two gaps alone don't show whether spin–orbit coupling has inverted the bands."], "structure": {"cell": {"a": 6.073}, "sites": [["Ti", "4a", 0, 0, 0], ["Ru", "4c", 0.25, 0.25, 0.25], ["Ir", "4d", 0.75, 0.75, 0.75], ["Ga", "4b", 0.5, 0.5, 0.5]], "relaxed_in": "r²SCAN", "starting_structure": "a calculated one from the Open Quantum Materials Database"}, "values": {"band_gap_eV": 0.54, "gap_type": "indirect", "valence_top_at": "Γ", "conduction_bottom_at": "near k = (0.86, 0, 0)", "least_direct_gap_eV": 0.58, "least_direct_gap_at": "Γ", "band_gap_with_spin_orbit_eV": 0.53, "least_direct_gap_with_spin_orbit_eV": 0.58}, "ground_state": {"method": "r²SCAN", "program": "dft", "energy_above_hull_meV_per_atom": 0, "band_gap_eV": 0.06, "band_gap_with_spin_orbit_eV": 0.06, "magnetic_order": "none"}, "notes_on_the_results": {"on_the_method": {"known_error": "In our tests on 13 compounds of Ru, Rh or Os without moments, to which it gave under 2.3 eV, HSE06's gap was always wider than the measured one, by 0.35 eV on average."}}, "run_times": {"this_property": ["HSE06 single point with band energies, 2 runs (4 atoms, 7×7×7 k-mesh): 13 s (bands at 1 k-point) and 13 s (bands at 2 k-points) on 16 vCPUs (AMD EPYC).", "HSE06+SOC single point with band energies, 4 runs (4 atoms, 7×7×7 k-mesh): from 2.1 min (bands at 2 k-points) to 2.9 min (bands at 15 k-points) on 16 vCPUs (AMD EPYC), summing to 9.9 min.", "Together these used 2.8 vCPU-hours."]}}